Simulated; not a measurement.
{"formula": "Rb2NaBi", "space_group": "P6_3/mmc", "property": "relaxed structure and formation energy", "method": {"name": "r²SCAN+rVV10", "program": "dft"}, "notes": ["A learned potential took the relaxation's first steps, and DFT finished it. No distortion of lower symmetry was looked for, except any that an order of spins or orbitals brings, so the crystal may be unstable against one.", "The hull is built from a list of measured and predicted phases of these elements, in the same method. Most of those were relaxed by a learned potential and then loosely by DFT, which in a few left the potential's cell as it was.", "Without spin–orbit coupling, which lowers free atoms of Tl, Pb, Bi and Po, the cohesive energy is too high.", "The formation energy is relative to bcc Rb, bcc Na and rhombohedral Bi.", "Without spin–orbit coupling, the gap in r²SCAN+rVV10 of a compound of Pb, Bi or Po can be far wider than the real one, as it is in PbTe and Bi₂Te₃.", "With spin–orbit coupling a gap in r²SCAN+rVV10 is usually too narrow, so it needn't be nearer the real one than the gap without."], "caution": "Some of these results are doubtful; see the notes after them.", "values": {"formation_energy_eV_per_atom": -0.506, "energy_above_hull_meV_per_atom": 0, "cohesive_energy_eV_per_atom": 1.84, "band_gap_eV": 0.29, "gap_is_direct": true, "least_direct_gap_eV": 0.29, "density_g_per_cm3": 3.94, "volume_Å3_per_atom": 42.48, "magnetic_order": "none", "formation_energy_with_spin_orbit_eV_per_atom": -0.499, "band_gap_with_spin_orbit_eV": 0.0, "states_at_fermi_level_with_spin_orbit_per_eV_per_atom": null, "dimensions_of_bonding": 3, "is_polar": false, "nearest_neighbours_Å": {"Na–Bi": 3.34, "Rb–Rb": 3.86}, "neighbours": {"Rb": "4 Rb (1 at 3.86 and 3 at 3.90 Å), 3 Na at 3.86 Å and 4 Bi (3 at 3.86 and 1 at 3.93 Å)", "Na": "3 Bi at 3.34 Å and 6 Rb at 3.86 Å", "Bi": "3 Na at 3.34 Å and 8 Rb (6 at 3.86 and 2 at 3.93 Å)"}, "lowest_mixture_of_other_formulas": [{"formula": "Rb3Bi", "space_group": "Fm-3m", "share_of_atoms": 0.5, "formation_energy_eV_per_atom": -0.48, "structure_is_from": "the Materials Project"}, {"formula": "RbNa2Bi", "space_group": "Fm-3m", "share_of_atoms": 0.5, "formation_energy_eV_per_atom": -0.506, "structure_is_from": "the Materials Project"}], "energy_above_that_mixture_meV_per_atom": -13}, "structure": {"cell": {"a": 5.786, "c": 11.725}, "sites": [["Rb", "4f", "1/3", "2/3", 0.5856], ["Na", "2b", 0, 0, 0.25], ["Bi", "2c", "1/3", "2/3", 0.25]], "relaxed_in": "r²SCAN+rVV10", "before_relaxation": {"source": "a calculated one, made by putting other elements into a structure from the Materials Project or the Crystallography Open Database and relaxing it with the learned potential PET-OMat", "space_group": "P6_3/mmc", "cell": {"a": 5.883, "c": 12.119}, "sites": [["Rb", "4f", "1/3", "2/3", 0.5881], ["Na", "2b", 0, 0, 0.25], ["Bi", "2c", "1/3", "2/3", 0.25]]}}, "notes_on_the_results": {"notes": ["The values with spin–orbit coupling rest on a further run, with no atom moved. All the others leave it out. Its states at the Fermi level have no value with spin–orbit coupling, since the mesh of k-points doesn't resolve so few.", "With a gap as narrow as this crystal's, r²SCAN+rVV10 can put the wrong valley lowest, as it does in Ge.", "Learned potentials relaxed some other structures of this formula and put them higher, and DFT didn't calculate them. The nearest is in space group Fm-3m, and is estimated to lie about 175 meV per atom higher.", "The relaxed crystal is itself among the listed phases, one from OQMD.", "No moments survive from a start with parallel spins.", "The band gap is direct, at Γ.", "With spin–orbit coupling it has no gap, as the valence and conduction bands touch."], "on_the_method": {"known_error": "On compounds with a large volume per atom in our tests, it missed measured formation enthalpies by 0.06 eV per atom and volumes by 1.7% on average. Its competing phases and elements may have used any of our builds. Put on one zero, their energies agreed within 0.13 meV per atom in nine of ten, but about one magnetic run in fifty ended in another state."}}, "run_times": {"relaxation_and_ground_state": ["The learned potential PET-MAD, first guess at the structure, which DFT may not use (8 atoms): 16 s on 4 vCPUs (Intel Xeon).", "r²SCAN+rVV10 single point, 4 runs (8 atoms): from 8 s (75 k-points, light settings) to 17 s (32 k-points, spin-polarised) on 4 vCPUs (Intel Xeon), summing to 54 s.", "r²SCAN+rVV10 relaxation (8 atoms, 75 k-points, 5 steps): 30 s on 4 vCPUs (Intel Xeon).", "r²SCAN+rVV10 relaxation (8 atoms, 196 k-points, 4 steps): 13 s on 16 vCPUs (Intel Xeon).", "r²SCAN+rVV10 single point with band energies (8 atoms, 81 k-points, bands at 56 k-points): 10 s on 16 vCPUs (Intel Xeon).", "r²SCAN+rVV10 single point with band energies (8 atoms, 81 k-points, bands at 3 k-points): 10 s on 4 vCPUs (Intel Xeon).", "r²SCAN+rVV10+SOC single point with band energies, 2 runs (8 atoms, 75 k-points): 6 s (with a search for the band edges over many further k-points) and 9 s (bands at 9 k-points) on 16 vCPUs.", "r²SCAN+rVV10+SOC single point with density of states (8 atoms, 75 k-points, 600-point k-mesh for the density of states): 60 s on 16 vCPUs (Intel Xeon).", "Together these used 33 vCPU-minutes."]}}